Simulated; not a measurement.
{"formula": "C16H11ClN2OS2", "space_group": "P-1", "property": "effective masses", "method": {"name": "r²SCAN+rVV10 without spin–orbit coupling or phonons, as the bare bands' conductivity masses, averaged over each edge's carriers at 300 K", "program": "The DFT code and BoltzTraP2 26.3.1"}, "notes": ["A carrier's mass is the harmonic mean over directions.", "The distance to the next band is the least at one k-point, among the states within 0.1 eV of the edge.", "A density-of-states mass gives the effective density of states at 300 K, and can lie under the conductivity mass where a band isn't parabolic.", "Values are capped at 50 mₑ. A heavier mass is only rough, and the interpolation's noise can make it far too light.", "Coordinates of k are in the reciprocal axes of the conventional cell.", "The remaining notes are on the crystal's structure and ground state.", "In a crystal of molecules, the gap in r²SCAN+rVV10 was typically 35 to 45% narrower than by G₀W₀ in our tests."], "values": {"electron_mass_mₑ": 8.1, "electron_masses_by_direction_mₑ": {"at 11° from a": 4.0, "at 10° from [111]": 11, "at 19° from [11−1]": 38}, "electron_density_of_states_mass_mₑ": 5.9, "effective_density_of_conduction_states_at_300_K_per_cm3": 3.6e+20, "conduction_bottom_at": "zone-boundary point k = (0, 0.5, −0.5)", "distance_to_the_next_conduction_band_eV": 0.11, "hole_mass_mₑ": 20, "hole_masses_by_direction_mₑ": {"at 17° from the normal to the ac plane": 9.1, "at 3° from a": 24, "normal to the ab plane": "over 50"}, "hole_density_of_states_mass_mₑ": 12, "effective_density_of_valence_states_at_300_K_per_cm3": 1.1e+21, "valence_top_at": "near k = (−0.25, 0.1, 0.13)", "distance_to_the_next_valence_band_eV": 0.06}, "structure": {"cell": {"a": 7.981, "b": 8.812, "c": 12.142, "alpha": 104.5, "beta": 93.13, "gamma": 113.71}, "sites": [["C", "2i", 0.0367, 0.3267, 0.2898], ["C", "2i", 0.0426, 0.1847, 0.2111], ["C", "2i", 0.1668, 0.2174, 0.5551], ["C", "2i", 0.1716, 0.2896, 0.6714], ["C", "2i", 0.2019, 0.458, 0.357], ["C", "2i", 0.2112, 0.1753, 0.1986], ["C", "2i", 0.2188, 0.0268, 0.11], ["C", "2i", 0.2413, 0.7175, 0.0653], ["C", "2i", 0.2549, 0.1097, 0.5211], ["C", "2i", 0.2531, 0.4755, 0.9332], ["C", "2i", 0.2601, 0.2489, 0.7546], ["C", "2i", 0.2636, 0.3106, 0.8799], ["C", "2i", 0.3448, 0.0704, 0.6038], ["C", "2i", 0.3438, 0.1367, 0.7197], ["C", "2i", 0.371, 0.45, 0.348], ["C", "2i", 0.3749, 0.3086, 0.2682], ["H", "2i", 0.0856, 0.9181, 0.8424], ["H", "2i", 0.0939, 0.6643, 0.7029], ["H", "2i", 0.0937, 0.2448, 0.4905], ["H", "2i", 0.1036, 0.3737, 0.6975], ["H", "2i", 0.097, 0.9606, 0.0417], ["H", "2i", 0.252, 0.0555, 0.4301], ["H", "2i", 0.3434, 0.0677, 0.0715], ["H", "2i", 0.4087, 0.1037, 0.785], ["H", "2i", 0.4146, 0.9875, 0.5782], ["H", "2i", 0.4975, 0.5542, 0.4016], ["H", "2i", 0.5073, 0.3042, 0.2582], ["O", "2i", 0.2794, 0.228, 0.9445], ["N", "2i", 0.2568, 0.7357, 0.9606], ["N", "2i", 0.2629, 0.5969, 0.8867], ["S", "2i", 0.2225, 0.8672, 0.1806], ["S", "2i", 0.2365, 0.5258, 0.0789], ["Cl", "2i", 0.2007, 0.6391, 0.4552]], "relaxed_in": "r²SCAN+rVV10", "starting_structure": "a measured one from the Crystallography Open Database"}, "ground_state": {"method": "r²SCAN+rVV10", "program": "dft", "energy_above_hull_meV_per_atom": 301, "magnetic_order": "none"}, "notes_on_the_results": {"notes": ["Holes, whose edge lies at a point near k = (−0.25, 0.1, 0.13): 9.14 mₑ at 17° from the normal to the ac plane, 24.5 at 3° from a and 650 normal to the ab plane, with a harmonic mean of 19.8. Their density-of-states mass, with all bands and valleys, is 12.2 mₑ. At the edge's own wavevector, the next band lies 0.25 eV lower. Among the states within 0.1 eV of the edge, that vertical distance falls to about 0.06 eV.", "The remaining notes are on the crystal's structure and ground state.", "Its volume ends 7% smaller than in the measured structure from which it began. The calculation leaves out thermal and zero-point expansion."], "on_the_method": {"known_error": "We have no test on crystals of molecules or on bands as narrow as its electrons' and holes', whose masses depend strongly on the functional, and whose real carriers often hop as small polarons."}}, "run_times": {"this_property": ["r²SCAN+rVV10 single point with band energies, 6 runs (66 atoms, 18 k-points): from 16 s (bands at 1 k-point) to 2.2 min (bands at 320 k-points) on 16 vCPUs (Intel Xeon), summing to 7.6 min.", "BoltzTraP2, band interpolation and Boltzmann transport (66 atoms, 7 bands, 354 irreducible k-points): 4 s on 4 vCPUs (AMD EPYC).", "Together these used 2.0 vCPU-hours."]}}